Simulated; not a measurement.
{"formula": "AgBiF5", "space_group": "C2/c", "property": "relaxed structure and formation energy", "method": {"name": "r²SCAN", "program": "dft", "known_error": "On oxides and halides in our tests, it missed measured formation enthalpies by 0.07 eV per atom and volumes by 1% on average. Its competing phases and elements may have used any of our builds. Put on one zero, their energies agreed within 0.13 meV per atom in nine of ten, but about one magnetic run in fifty ended in another state."}, "notes": ["A learned potential took the relaxation's first steps, and DFT finished it. No distortion of lower symmetry was looked for, except any that an order of spins or orbitals brings, so the crystal may be unstable against one.", "The values with spin–orbit coupling rest on a further run, with no atom moved and the spins started along c. All the others leave it out. In our tests on four compounds of Pb, formation energies lay 0.12 eV per atom below measured enthalpies on average without the coupling, and 0.03 below with it.", "The hull is built from a list of measured and predicted phases of these elements, in the same method. Most of those were relaxed by a learned potential and then loosely by DFT, which in a few left the potential's cell as it was.", "In our tests the cohesive energies of 22 transition metals missed by 0.4 eV per atom on average, and a compound carries its elements' errors in proportion.", "Without spin–orbit coupling, which lowers free atoms of Tl, Pb, Bi and Po, the cohesive energy is too high.", "A label such as F1 counts that element's sites, in the structure's order.", "The formation energy is relative to fcc Ag, rhombohedral Bi and F₂ molecules.", "Our list of phases has no other structure of this formula, so none was compared.", "Its gap is called direct or indirect in the zone of the magnetic cell, which is twice as large as the crystal's primitive cell and folds its bands.", "r²SCAN can choose the wrong magnetic order, or give one to a crystal that really has none."], "caution": "Some of these results are doubtful; see the notes after them.", "structure": {"cell": {"a": 9.279, "b": 7.639, "c": 7.565, "beta": 112.9}, "sites": [["Ag", "4a", 0, 0, 0], ["Bi", "4e", 0, 0.4504, 0.25], ["F", "4e", 0, 0.1242, 0.25], ["F", "8f", 0.0058, 0.3352, 0.9488], ["F", "8f", 0.2413, 0.0309, 0.6298]], "relaxed_in": "r²SCAN", "before_relaxation": {"source": "a calculated one from the Alexandria database", "space_group": "C2/c", "cell": {"a": 9.173, "b": 7.793, "c": 7.582, "beta": 110.4}, "sites": [["Ag", "4a", 0, 0, 0], ["Bi", "4e", 0, 0.4464, 0.25], ["F", "4e", 0, 0.1358, 0.25], ["F", "8f", 0.0089, 0.338, 0.9533], ["F", "8f", 0.2425, 0.0435, 0.6355]]}}, "values": {"formation_energy_eV_per_atom": -2.004, "energy_above_hull_meV_per_atom": 58, "cohesive_energy_eV_per_atom": 3.37, "band_gap_eV": 0.67, "gap_is_direct": false, "least_direct_gap_eV": 0.75, "density_g_per_cm3": 5.54, "volume_Å3_per_atom": 17.64, "magnetic_order": "antiferromagnetic", "kind_of_order_is_decided_in_this_method": true, "net_moment_μB_per_formula_unit": 0.0, "formation_energy_with_spin_orbit_eV_per_atom": -1.92, "band_gap_with_spin_orbit_eV": 0.63, "dimensions_of_bonding": 3, "is_polar": false, "nearest_neighbours_Å": {"Ag–F": 2.08, "Bi–F": 2.21}, "neighbours": {"Ag": "6 F (2 at 2.08, 2 at 2.12 and 2 at 2.59 Å) [AgF₆ octahedron, uneven bonds, angles 72 to 108°]", "Bi": "7 F at 2.21 to 2.49 Å", "F1": "2 Ag at 2.12 Å (127° apart) and 1 Bi at 2.49 Å", "F2": "2 Bi at 2.21 and 2.46 Å and 1 Ag at 2.59 Å", "F3": "1 Ag at 2.08 Å and 1 Bi at 2.22 Å (Ag–F–Bi 175°)"}, "shortest_distances_of_other_pairs_Å": {"Ag–Ag": 3.78, "Bi–Bi": 3.86, "Ag–Bi": 3.93}, "lowest_mixture_of_other_formulas": [{"formula": "BiF3", "space_group": "Pnma", "share_of_atoms": 0.571, "formation_energy_eV_per_atom": -2.612, "structure_is_from": "the Materials Project"}, {"formula": "AgF2", "space_group": "Pbca", "share_of_atoms": 0.429, "formation_energy_eV_per_atom": -1.328, "structure_is_from": "the Materials Project"}], "energy_above_that_mixture_meV_per_atom": 58}, "notes_on_the_results": {"notes": ["Through its 6 F, Ag shares edges with 2 Bi, and corners with 2 Ag (Ag–F–Ag 127°) and 4 Bi. Through its 7 F, Bi shares edges with 2 Ag and 2 Bi, and corners with 4 Ag.", "The relaxed crystal is itself among the listed phases, one from Alexandria.", "Spin–orbit coupling changes the gap by at most a third, and on average narrows the direct gaps by under a third of the least one, so the bands are taken not to be inverted by it. Its band edges weren't searched for again with spin–orbit coupling, so its gap with that may be too wide.", "Without a U, the gap in r²SCAN of a compound with moments on an open d shell can be several times too narrow."]}, "run_times": {"relaxation_and_ground_state": ["The learned potential PET-MAD, first guess at the structure, which DFT may not use (14 atoms): 10 s on 4 vCPUs (Intel Xeon).", "r²SCAN single point, 2 runs (14 atoms): 14 s (147 k-points, light settings) and 15 s (45 k-points, spin-polarised) on 4 vCPUs (AMD EPYC).", "r²SCAN single point, 12 runs (spin-polarised): from 9 s (14 atoms, 147 k-points, light settings) to 27 s (28 atoms, 72 k-points) on 16 vCPUs (AMD EPYC), summing to 3.3 min.", "r²SCAN relaxation, 2 runs (spin-polarised): 22 s (28 atoms, 36 k-points, 5 steps) and 25 s (14 atoms, 144 k-points, 6 steps) on 16 vCPUs (AMD EPYC).", "r²SCAN single point with band energies, 4 runs (28 atoms, spin-polarised): from 17 s (24 k-points, bands at 15 k-points) to 54 s (72 k-points, bands at 114 k-points) on 16 vCPUs (AMD EPYC), summing to 2.2 min.", "r²SCAN+SOC single point with band energies (28 atoms, 24 k-points, bands at 15 k-points): 4.0 min on 16 vCPUs (AMD EPYC).", "Together these used 2.8 vCPU-hours."]}}